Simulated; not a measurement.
{"formula": "TaRh2Cu", "space_group": "Fm-3m", "property": "relaxed structure and formation energy", "method": {"name": "r²SCAN", "program": "dft", "known_error": "On alloys and other crystals with few anions or none in our tests, it missed measured formation enthalpies by 0.05 eV per atom and volumes by 1.5% on average. Its competing phases and elements may have used any of our builds. Put on one zero, their energies agreed within 0.13 meV per atom in nine of ten, but about one magnetic run in fifty ended in another state."}, "notes": ["A learned potential took the relaxation's first steps, and DFT finished it. No distortion of lower symmetry was looked for, except any that an order of spins or orbitals brings, so the crystal may be unstable against one.", "The values with spin–orbit coupling rest on a further run, with no atom moved. All the others leave it out.", "The hull is built from a list of measured and predicted phases of these elements, in the same method. Most of those were relaxed by a learned potential and then loosely by DFT, which in a few left the potential's cell as it was.", "In our tests the cohesive energies of 22 transition metals missed by 0.4 eV per atom on average, and a compound carries its elements' errors in proportion.", "The states at the Fermi level are averaged over about 0.1 eV.", "The formation energy is relative to bcc Ta, fcc Rh and fcc Cu.", "The relaxed crystal is itself among the listed phases, one from the Materials Project."], "values": {"formation_energy_eV_per_atom": -0.495, "energy_above_hull_meV_per_atom": 0, "cohesive_energy_eV_per_atom": 6.18, "band_gap_eV": 0.0, "states_at_fermi_level_per_eV_per_atom": 0.23, "unenhanced_sommerfeld_coefficient_mJ_per_K2_per_mol_of_atoms": 0.55, "density_g_per_cm3": 13.21, "volume_Å3_per_atom": 14.15, "magnetic_order": "none", "formation_energy_with_spin_orbit_eV_per_atom": -0.498, "band_gap_with_spin_orbit_eV": 0.0, "states_at_fermi_level_with_spin_orbit_per_eV_per_atom": 0.22, "dimensions_of_bonding": 3, "is_polar": false, "nearest_neighbours_Å": {"Rh–Cu": 2.64, "Ta–Rh": 2.64}, "neighbours": {"Ta": "8 Rh at 2.64 Å and 6 Cu at 3.05 Å", "Rh": "4 Ta at 2.64 Å, 4 Cu at 2.64 Å and 6 Rh at 3.05 Å", "Cu": "8 Rh at 2.64 Å and 6 Ta at 3.05 Å"}, "lowest_mixture_of_other_formulas": [{"formula": "TaRh2", "space_group": "I4_1/amd", "share_of_atoms": 0.75, "formation_energy_eV_per_atom": -0.633, "structure_is_from": "our own calculations"}, {"formula": "Cu", "share_of_atoms": 0.25}], "energy_above_that_mixture_meV_per_atom": -20}, "structure": {"cell": {"a": 6.095}, "sites": [["Ta", "4a", 0, 0, 0], ["Rh", "8c", 0.25, 0.25, 0.25], ["Cu", "4b", 0.5, 0.5, 0.5]], "relaxed_in": "r²SCAN", "before_relaxation": {"source": "a calculated one from the Alexandria database", "space_group": "I4/mmm", "cell": {"a": 4.111, "c": 6.902}, "sites": [["Ta", "2a", 0, 0, 0], ["Rh", "4d", 0, 0.5, 0.25], ["Cu", "2b", 0, 0, 0.5]]}}, "notes_on_the_results": {"notes": ["The crystal's relaxation began in space group I4/mmm with 4 atoms in the primitive cell, and ended within 0.03 Å of the higher symmetry of space group Fm-3m.", "Another structure of this formula, one from Alexandria in space group I4/mmm, lies 6 meV per atom above the crystal.", "No lower state came from starting with parallel spins.", "Its electrons could fill whole bands, but these overlap the next by at least 1.35 eV."]}, "run_times": {"relaxation_and_ground_state": ["The learned potential PET-MAD, first guess at the structure, which DFT may not use (4 atoms): 9 s on 4 vCPUs (AMD EPYC).", "r²SCAN single point, 4 runs (4 atoms): from 4 s (144 k-points, spin-polarised) to 11 s (8×8×8 k-mesh, spin-polarised, light settings) on 4 vCPUs, summing to 28 s.", "r²SCAN relaxation, 2 runs (4 atoms, 9×9×9 k-mesh): 11 s (4 steps) and 22 s (10 steps) on 4 vCPUs (Intel Xeon).", "r²SCAN relaxation (4 atoms, 16×16×16 k-mesh, 4 steps): 11 s on 16 vCPUs (Intel Xeon).", "r²SCAN single point with band energies (4 atoms, 9×9×9 k-mesh, bands at 307 k-points): 17 s on 4 vCPUs (Intel Xeon).", "r²SCAN single point with density of states (4 atoms, 13×13×13 k-mesh): 16 s on 4 vCPUs (Intel Xeon).", "r²SCAN+SOC single point with density of states (4 atoms, 13×13×13 k-mesh): 9 s on 16 vCPUs (AMD EPYC).", "Together these used 12 vCPU-minutes."]}}